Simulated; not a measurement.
{"material": "amorphous Ta₁O₁.₈₂N₀.₄₅ on InP", "family": "amorphous insulators on silicon, germanium and other cubic channels", "design": {"channel": "InP", "host": "Ta", "guest": null, "share": 0.3, "nitrogen": 0.2}, "what": "one periodic stack of amorphous Ta₁O₁.₈₂N₀.₄₅ and InP(001), with two interfaces", "formula": "In48Ta42N22O84P40", "method": "A stack is periodic, with two abrupt interfaces on InP(001), and has no native oxide, interlayer, hydrogen or fixed charge. Both of the channel's faces end in In. The insulator has just enough extra anions to take the electrons of the faces' cut bonds. The insulator was melted and quenched between the faces by the learned potential PET-MAD, with every mass set to 25 u, under restraints that keep the channel whole, its back bonds free of anions, the anions apart and the film unpolarised. Then r²SCAN relaxed it for up to about eight steps at one k-point, with the channel's inner planes held, and lined up the two sides by the potentials at their atoms. The insulator's edges are medians over 6 cells of the glass alone, which PET-MAD quenched and r²SCAN relaxed. They are from PBE0 with 1/ε∞ of exact exchange, in one snapshot of PET-MAD's zero-point and 300 K vibrations. The channel's edges are HSE06's at r²SCAN's lattice, with the valence edge raised as spin–orbit coupling raises r²SCAN's. The code is our DFT code, but for the channel's lattice and spin–orbit shift and the glass's ε∞, which are VASP's.", "check_against_measurements": {"summary": "This method failed its check, against internal photoemission from one group on 12 channels and photoemission from seven groups on silicon. Between channels, a change in the insulator's conduction edge over the channel's valence edge was 0.68 eV off (root mean square), where 0.5 was allowed and predicting no change gives 0.70. A change of insulator was 0.69 eV off for electrons, against 0.64, and 0.87 for holes, against 0.92. Without silica, both were about twice as far off as predicting no change. Against internal photoemission, the conduction edges of insulators other than silica lay 0.5 eV too low on silicon, on average, and 0.5 eV too high on germanium. Barriers for holes were 0.7 eV too high on average, and Al₂O₃'s and HfO₂'s on silicon 0.9 to 2.3 eV too high. Nine of the alloy channels weren't compared, SiGe among them. The channel's gap, which the barrier for electrons subtracts, is unchecked, as are the density, the permittivity and the bonds.", "properties": {}}, "caveats": ["The potential feels no long-range field, and it sets where the ions near the interface end up, and so the interface's dipole. Melting eight pairs again in r²SCAN moved their mean barriers by up to 0.7 eV, and the standard errors leave that out.", "A stack has a gap if r²SCAN gives it over 0.3 eV at its one k-point. The others are averaged in, and the mean is unsound if they are the majority.", "By our own rule, a cell is partly crystallised if its cations' strongest Bragg peak is over half a perfect crystal's. Glassy ones have 0.15 to 0.4 of it, and some lie between.", "The hybrid's gaps of these glasses can miss those of real films by about 2 eV either way. Silica's is 9.9 eV against a measured 8.9 (Afanas'ev and Stesmans, 2000)."], "this_stack": {"electron_barrier_ev": 1.111, "hole_barrier_ev": 1.735, "r2scan_gap_at_one_k_point_ev": 1.549}, "mean_of_all_stacks": {"electron_barrier_ev": 1.53, "hole_barrier_ev": 1.316, "percent_with_a_gap": 100.0}, "partly_crystallised": false, "strongest_bragg_peak_of_the_cations": 0.245, "mean_atom_of_the_channel_faces": {"bonds_to_insulator_anions": 2.5, "bonds_to_insulator_cations": 0.0, "bonds_along_the_face": 0.0, "share_with_under_four_bonds": 0.0}, "largest_force_left_ev_angstrom": 0.416, "quench_ps": 13.8, "structure_from_learned_potential": {"lattice_angstrom": [[11.81, 0.0, 0.0], [0.0, 11.81, 0.0], [0.0, 0.0, 32.335]], "sites_fractional": [["In", 0.003, 0.0072, 0.4506], ["In", 0.2232, 0.2262, 0.46], ["In", 0.034, 0.5348, 0.4647], ["In", 0.2583, 0.7487, 0.446], ["In", 0.5097, 0.032, 0.4621], ["In", 0.7246, 0.2433, 0.4591], ["In", 0.5104, 0.4673, 0.4589], ["In", 0.7685, 0.7575, 0.4604], ["P", 0.1226, 0.3803, 0.4171], ["P", 0.3705, 0.1298, 0.4107], ["P", 0.1234, 0.874, 0.4073], ["P", 0.3913, 0.6164, 0.4099], ["P", 0.6244, 0.3648, 0.4046], ["P", 0.8719, 0.1347, 0.4102], ["P", 0.6181, 0.8751, 0.4178], ["P", 0.8826, 0.6252, 0.414], ["In", 0.9999, 0.256, 0.3662], ["In", 0.2527, 0.0015, 0.3643], ["In", 0.9962, 0.7479, 0.364], ["In", 0.252, 0.5, 0.3668], ["In", 0.4942, 0.2452, 0.3626], ["In", 0.7481, 0.9989, 0.3679], ["In", 0.5035, 0.7532, 0.3659], ["In", 0.7534, 0.5016, 0.3663], ["P", 0.125, 0.125, 0.3196], ["P", 0.375, 0.375, 0.3196], ["P", 0.125, 0.625, 0.3196], ["P", 0.375, 0.875, 0.3196], ["P", 0.625, 0.125, 0.3196], ["P", 0.875, 0.375, 0.3196], ["P", 0.625, 0.625, 0.3196], ["P", 0.875, 0.875, 0.3196], ["In", 0.0, 0.0, 0.2739], ["In", 0.25, 0.25, 0.2739], ["In", 0.0, 0.5, 0.2739], ["In", 0.25, 0.75, 0.2739], ["In", 0.5, 0.0, 0.2739], ["In", 0.75, 0.25, 0.2739], ["In", 0.5, 0.5, 0.2739], ["In", 0.75, 0.75, 0.2739], ["P", 0.125, 0.375, 0.2283], ["P", 0.375, 0.125, 0.2283], ["P", 0.125, 0.875, 0.2283], ["P", 0.375, 0.625, 0.2283], ["P", 0.625, 0.375, 0.2283], ["P", 0.875, 0.125, 0.2283], ["P", 0.625, 0.875, 0.2283], ["P", 0.875, 0.625, 0.2283], ["In", 0.0, 0.25, 0.1826], ["In", 0.25, 0.0, 0.1826], ["In", 0.0, 0.75, 0.1826], ["In", 0.25, 0.5, 0.1826], ["In", 0.5, 0.25, 0.1826], ["In", 0.75, 0.0, 0.1826], ["In", 0.5, 0.75, 0.1826], ["In", 0.75, 0.5, 0.1826], ["P", 0.125, 0.125, 0.137], ["P", 0.375, 0.375, 0.137], ["P", 0.125, 0.625, 0.137], ["P", 0.375, 0.875, 0.137], ["P", 0.625, 0.125, 0.137], ["P", 0.875, 0.375, 0.137], ["P", 0.625, 0.625, 0.137], ["P", 0.875, 0.875, 0.137], ["In", 0.9921, 0.0027, 0.0891], ["In", 0.2503, 0.2503, 0.0938], ["In", 0.9938, 0.5099, 0.0901], ["In", 0.2431, 0.756, 0.0922], ["In", 0.5017, 0.0038, 0.0933], ["In", 0.7563, 0.2457, 0.0911], ["In", 0.5061, 0.498, 0.0924], ["In", 0.7564, 0.7518, 0.0882], ["P", 0.1337, 0.3843, 0.0513], ["P", 0.3847, 0.1362, 0.0491], ["P", 0.1196, 0.8738, 0.0422], ["P", 0.38, 0.633, 0.0512], ["P", 0.6411, 0.3825, 0.0462], ["P", 0.8712, 0.1265, 0.041], ["P", 0.6416, 0.9011, 0.0479], ["P", 0.888, 0.6391, 0.0372], ["In", 0.0093, 0.2634, 0.0065], ["In", 0.2536, 0.0128, 0.009], ["In", 0.0517, 0.7271, 0.9851], ["In", 0.2806, 0.4854, 0.0091], ["In", 0.5052, 0.2666, 0.0037], ["In", 0.7229, 0.0215, 0.9854], ["In", 0.4973, 0.7777, 0.0152], ["In", 0.773, 0.4911, 0.9967], ["Ta", 0.9022, 0.3754, 0.9172], ["O", 0.262, 0.4035, 0.6609], ["O", 0.6282, 0.7265, 0.9747], ["Ta", 0.3691, 0.9789, 0.8329], ["Ta", 0.1532, 0.0287, 0.7539], ["Ta", 0.3892, 0.8166, 0.6082], ["O", 0.7503, 0.4363, 0.9333], ["Ta", 0.2323, 0.4796, 0.7721], ["Ta", 0.321, 0.8815, 0.9263], ["O", 0.6647, 0.5213, 0.4806], ["O", 0.1126, 0.8976, 0.7242], ["Ta", 0.8683, 0.6262, 0.6565], ["O", 0.7038, 0.3496, 0.735], ["N", 0.3988, 0.0983, 0.51], ["Ta", 0.6646, 0.6878, 0.7157], ["O", 0.4098, 0.9177, 0.654], ["Ta", 0.7901, 0.9933, 0.5159], ["O", 0.8973, 0.1243, 0.5111], ["Ta", 0.9569, 0.1038, 0.9058], ["N", 0.2277, 0.3628, 0.9232], ["O", 0.673, 0.8148, 0.8685], ["O", 0.6954, 0.888, 0.5431], ["Ta", 0.904, 0.9528, 0.8101], ["Ta", 0.9779, 0.8021, 0.7207], ["N", 0.9341, 0.5588, 0.519], ["Ta", 0.6847, 0.7379, 0.5721], ["Ta", 0.0806, 0.8118, 0.8887], ["O", 0.9029, 0.9758, 0.5646], ["O", 0.7117, 0.5922, 0.6653], ["N", 0.7616, 0.9118, 0.6322], ["O", 0.4952, 0.3878, 0.7728], ["Ta", 0.4005, 0.3903, 0.9201], ["O", 0.9937, 0.9933, 0.6429], ["O", 0.5949, 0.1439, 0.9672], ["N", 0.9727, 0.766, 0.6613], ["Ta", 0.5981, 0.774, 0.9213], ["O", 0.9612, 0.5385, 0.619], ["N", 0.483, 0.4869, 0.6537], ["Ta", 0.0106, 0.1521, 0.6539], ["Ta", 0.6432, 0.4612, 0.7802], ["O", 0.8539, 0.0469, 0.9435], ["O", 0.734, 0.9473, 0.8069], ["O", 0.5509, 0.0662, 0.6251], ["O", 0.4618, 0.7449, 0.8327], ["O", 0.1125, 0.2721, 0.6513], ["O", 0.8928, 0.906, 0.7513], ["Ta", 0.2273, 0.2641, 0.6944], ["N", 0.4257, 0.9832, 0.8922], ["N", 0.1353, 0.0971, 0.4956], ["Ta", 0.1751, 0.5208, 0.9138], ["N", 0.4015, 0.2106, 0.9206], ["O", 0.878, 0.2161, 0.6739], ["O", 0.3785, 0.1959, 0.585], ["O", 0.5386, 0.2962, 0.4909], ["O", 0.2579, 0.0252, 0.9432], ["N", 0.4217, 0.4122, 0.9772], ["O", 0.2565, 0.9537, 0.7882], ["Ta", 0.5242, 0.0959, 0.9139], ["O", 0.621, 0.5646, 0.8262], ["Ta", 0.3251, 0.6744, 0.8578], ["O", 0.4067, 0.5389, 0.5031], ["O", 0.9831, 0.8366, 0.8364], ["O", 0.0981, 0.1272, 0.7054], ["O", 0.1557, 0.6501, 0.8745], ["O", 0.7403, 0.449, 0.5722], ["O", 0.2991, 0.3218, 0.5089], ["O", 0.8865, 0.0373, 0.8576], ["O", 0.3013, 0.1347, 0.6634], ["O", 0.336, 0.4981, 0.5815], ["Ta", 0.9945, 0.623, 0.5702], ["O", 0.2914, 0.6013, 0.8091], ["O", 0.787, 0.1568, 0.7979], ["O", 0.9216, 0.4078, 0.9786], ["O", 0.0108, 0.7801, 0.5737], ["O", 0.5947, 0.8122, 0.691], ["O", 0.1217, 0.1533, 0.891], ["Ta", 0.5994, 0.4516, 0.6055], ["O", 0.7349, 0.6834, 0.52], ["O", 0.6154, 0.1291, 0.8669], ["O", 0.5185, 0.3621, 0.5708], ["O", 0.6467, 0.6232, 0.9035], ["O", 0.6729, 0.0865, 0.4875], ["O", 0.6635, 0.7536, 0.7705], ["Ta", 0.4542, 0.4573, 0.7153], ["N", 0.5743, 0.5615, 0.7341], ["N", 0.681, 0.3546, 0.8255], ["N", 0.5521, 0.8175, 0.6033], ["O", 0.3895, 0.2987, 0.7159], ["Ta", 0.8312, 0.2998, 0.8241], ["N", 0.8853, 0.2461, 0.8773], ["O", 0.2977, 0.3573, 0.8019], ["O", 0.7909, 0.549, 0.7711], ["O", 0.1853, 0.6264, 0.4871], ["Ta", 0.0232, 0.0838, 0.5464], ["O", 0.6149, 0.9403, 0.9364], ["O", 0.0441, 0.9568, 0.9051], ["O", 0.3804, 0.8798, 0.9836], ["O", 0.1637, 0.578, 0.9683], ["Ta", 0.6741, 0.4844, 0.8757], ["O", 0.1312, 0.9731, 0.5591], ["Ta", 0.5998, 0.8173, 0.8176], ["Ta", 0.2904, 0.5942, 0.5347], ["Ta", 0.2272, 0.1951, 0.9299], ["Ta", 0.4272, 0.258, 0.5309], ["O", 0.3199, 0.6894, 0.6382], ["Ta", 0.3333, 0.5266, 0.6375], ["Ta", 0.7251, 0.258, 0.6888], ["O", 0.0151, 0.1754, 0.5927], ["O", 0.2998, 0.8779, 0.4887], ["Ta", 0.6395, 0.09, 0.8107], ["N", 0.3401, 0.5438, 0.8958], ["N", 0.5204, 0.9597, 0.8082], ["Ta", 0.9151, 0.8669, 0.6157], ["O", 0.8237, 0.718, 0.7106], ["O", 0.084, 0.513, 0.7872], ["N", 0.3652, 0.1361, 0.8254], ["O", 0.9297, 0.5113, 0.6994], ["N", 0.8208, 0.7065, 0.6023], ["Ta", 0.2714, 0.9954, 0.5239], ["O", 0.3429, 0.7283, 0.5558], ["O", 0.1832, 0.803, 0.942], ["Ta", 0.6096, 0.9218, 0.6456], ["O", 0.9216, 0.3684, 0.7821], ["O", 0.5928, 0.6043, 0.5837], ["O", 0.9858, 0.7325, 0.9249], ["O", 0.8198, 0.3523, 0.4945], ["N", 0.339, 0.9577, 0.5802], ["O", 0.9802, 0.2375, 0.9435], ["N", 0.2604, 0.8396, 0.8675], ["O", 0.1426, 0.5771, 0.5648], ["O", 0.0036, 0.6786, 0.7533], ["O", 0.0284, 0.4624, 0.9013], ["O", 0.5464, 0.4002, 0.8938], ["O", 0.44, 0.7571, 0.9168], ["O", 0.1726, 0.1828, 0.985], ["O", 0.547, 0.1728, 0.7757], ["O", 0.6578, 0.1254, 0.6948], ["Ta", 0.3907, 0.0732, 0.6216], ["Ta", 0.9403, 0.5176, 0.7565], ["N", 0.8649, 0.9045, 0.4773], ["Ta", 0.7794, 0.4889, 0.5177], ["O", 0.8353, 0.4557, 0.8644], ["O", 0.0323, 0.0469, 0.79], ["N", 0.3228, 0.537, 0.7255], ["Ta", 0.3904, 0.2362, 0.7799], ["O", 0.1657, 0.3614, 0.7346], ["O", 0.6662, 0.34, 0.6438], ["O", 0.2678, 0.1563, 0.7489]]}, "structure_after_r2scan": {"lattice_angstrom": [[11.81, 0.0, 0.0], [0.0, 11.81, 0.0], [0.0, 0.0, 32.335]], "sites_fractional": [["In", 0.0022, 0.9924, 0.4491], ["In", 0.2151, 0.2068, 0.4659], ["In", 0.9967, 0.4966, 0.4642], ["In", 0.2521, 0.7387, 0.4497], ["In", 0.4943, 0.0898, 0.4693], ["In", 0.7736, 0.235, 0.4613], ["In", 0.5087, 0.4434, 0.4578], ["In", 0.7618, 0.7566, 0.4561], ["P", 0.1232, 0.3693, 0.419], ["P", 0.3611, 0.1323, 0.41], ["P", 0.1239, 0.8618, 0.4065], ["P", 0.3937, 0.6111, 0.4137], ["P", 0.6369, 0.3464, 0.4087], ["P", 0.8814, 0.1247, 0.4064], ["P", 0.6128, 0.8739, 0.4164], ["P", 0.8765, 0.6173, 0.4129], ["In", 0.0043, 0.2571, 0.3655], ["In", 0.2495, 0.9959, 0.3644], ["In", 0.9917, 0.7419, 0.3635], ["In", 0.2515, 0.4988, 0.369], ["In", 0.4949, 0.2453, 0.3634], ["In", 0.7419, 0.9917, 0.368], ["In", 0.5016, 0.7498, 0.3668], ["In", 0.7467, 0.495, 0.3665], ["P", 0.125, 0.125, 0.3196], ["P", 0.375, 0.375, 0.3196], ["P", 0.125, 0.625, 0.3196], ["P", 0.375, 0.875, 0.3196], ["P", 0.625, 0.125, 0.3196], ["P", 0.875, 0.375, 0.3196], ["P", 0.625, 0.625, 0.3196], ["P", 0.875, 0.875, 0.3196], ["In", 0.0, 0.0, 0.2739], ["In", 0.25, 0.25, 0.2739], ["In", 0.0, 0.5, 0.2739], ["In", 0.25, 0.75, 0.2739], ["In", 0.5, 0.0, 0.2739], ["In", 0.75, 0.25, 0.2739], ["In", 0.5, 0.5, 0.2739], ["In", 0.75, 0.75, 0.2739], ["P", 0.125, 0.375, 0.2283], ["P", 0.375, 0.125, 0.2283], ["P", 0.125, 0.875, 0.2283], ["P", 0.375, 0.625, 0.2283], ["P", 0.625, 0.375, 0.2283], ["P", 0.875, 0.125, 0.2283], ["P", 0.625, 0.875, 0.2283], ["P", 0.875, 0.625, 0.2283], ["In", 0.0, 0.25, 0.1826], ["In", 0.25, 0.0, 0.1826], ["In", 0.0, 0.75, 0.1826], ["In", 0.25, 0.5, 0.1826], ["In", 0.5, 0.25, 0.1826], ["In", 0.75, 0.0, 0.1826], ["In", 0.5, 0.75, 0.1826], ["In", 0.75, 0.5, 0.1826], ["P", 0.125, 0.125, 0.137], ["P", 0.375, 0.375, 0.137], ["P", 0.125, 0.625, 0.137], ["P", 0.375, 0.875, 0.137], ["P", 0.625, 0.125, 0.137], ["P", 0.875, 0.375, 0.137], ["P", 0.625, 0.625, 0.137], ["P", 0.875, 0.875, 0.137], ["In", 0.9915, 0.0015, 0.0887], ["In", 0.2494, 0.2497, 0.0932], ["In", 0.995, 0.5065, 0.0896], ["In", 0.2429, 0.755, 0.0916], ["In", 0.5018, 0.0026, 0.0929], ["In", 0.7565, 0.2444, 0.0904], ["In", 0.5048, 0.4973, 0.0921], ["In", 0.7575, 0.7496, 0.088], ["P", 0.1267, 0.3759, 0.0492], ["P", 0.3793, 0.1292, 0.0481], ["P", 0.112, 0.8653, 0.042], ["P", 0.3759, 0.6268, 0.0498], ["P", 0.6331, 0.3762, 0.0452], ["P", 0.8627, 0.1169, 0.0403], ["P", 0.637, 0.8942, 0.0464], ["P", 0.8818, 0.63, 0.0359], ["In", 0.0005, 0.2513, 0.0048], ["In", 0.245, 0.0046, 0.0091], ["In", 0.0411, 0.7156, 0.9841], ["In", 0.2752, 0.4785, 0.0081], ["In", 0.4989, 0.2575, 0.0023], ["In", 0.7076, 0.0098, 0.9827], ["In", 0.493, 0.7708, 0.0133], ["In", 0.7611, 0.4841, 0.9951], ["Ta", 0.8844, 0.3593, 0.9161], ["O", 0.2699, 0.3743, 0.6612], ["O", 0.6215, 0.7137, 0.9721], ["Ta", 0.3534, 0.9515, 0.8313], ["Ta", 0.1392, 0.0021, 0.7518], ["Ta", 0.3793, 0.7822, 0.6009], ["O", 0.7336, 0.4267, 0.9316], ["Ta", 0.2215, 0.451, 0.7698], ["Ta", 0.3046, 0.8646, 0.9268], ["O", 0.6404, 0.4782, 0.4969], ["O", 0.0974, 0.8698, 0.7232], ["Ta", 0.8663, 0.6017, 0.6521], ["O", 0.6959, 0.319, 0.7382], ["N", 0.3541, 0.1037, 0.5117], ["Ta", 0.6581, 0.6483, 0.7147], ["O", 0.4118, 0.8765, 0.6483], ["Ta", 0.7766, 0.9864, 0.5128], ["O", 0.8706, 0.132, 0.5114], ["Ta", 0.9434, 0.0896, 0.9041], ["N", 0.2094, 0.3455, 0.9211], ["O", 0.655, 0.7953, 0.8665], ["O", 0.6862, 0.8707, 0.5353], ["Ta", 0.8864, 0.9361, 0.8081], ["Ta", 0.9584, 0.7813, 0.7203], ["N", 0.9427, 0.5517, 0.5232], ["Ta", 0.694, 0.7277, 0.5696], ["Ta", 0.0627, 0.794, 0.8864], ["O", 0.898, 0.9641, 0.5591], ["O", 0.7125, 0.5541, 0.6582], ["N", 0.7473, 0.8586, 0.6178], ["O", 0.4752, 0.3666, 0.7686], ["Ta", 0.3828, 0.3711, 0.9183], ["O", 0.9672, 0.981, 0.6402], ["O", 0.5807, 0.1333, 0.9643], ["N", 0.9633, 0.7504, 0.6592], ["Ta", 0.5813, 0.7539, 0.9188], ["O", 0.976, 0.5191, 0.6206], ["N", 0.471, 0.4718, 0.6455], ["Ta", 0.9984, 0.1368, 0.6517], ["Ta", 0.6221, 0.434, 0.7764], ["O", 0.8411, 0.0338, 0.9425], ["O", 0.7183, 0.9221, 0.805], ["O", 0.549, 0.03, 0.6247], ["O", 0.4423, 0.7244, 0.8314], ["O", 0.1235, 0.2325, 0.6446], ["O", 0.8741, 0.8889, 0.7474], ["Ta", 0.2236, 0.2278, 0.6924], ["N", 0.4062, 0.9633, 0.8905], ["N", 0.105, 0.0814, 0.4959], ["Ta", 0.1563, 0.5032, 0.9133], ["N", 0.3821, 0.192, 0.9189], ["O", 0.8802, 0.2103, 0.6786], ["O", 0.3815, 0.1747, 0.5867], ["O", 0.4839, 0.2695, 0.4911], ["O", 0.2424, 0.0089, 0.943], ["N", 0.4076, 0.396, 0.9748], ["O", 0.2403, 0.9269, 0.7868], ["Ta", 0.5073, 0.0751, 0.9122], ["O", 0.6092, 0.5428, 0.8221], ["Ta", 0.304, 0.6524, 0.8562], ["O", 0.3873, 0.476, 0.501], ["O", 0.9659, 0.8193, 0.8344], ["O", 0.0915, 0.1011, 0.7025], ["O", 0.1373, 0.629, 0.873], ["O", 0.7562, 0.4098, 0.5745], ["O", 0.2446, 0.3062, 0.5186], ["O", 0.8765, 0.0195, 0.8556], ["O", 0.3047, 0.0941, 0.6635], ["O", 0.3311, 0.432, 0.5745], ["Ta", 0.0057, 0.6095, 0.5721], ["O", 0.2743, 0.5724, 0.8086], ["O", 0.7709, 0.1326, 0.7975], ["O", 0.9011, 0.3878, 0.9773], ["O", 0.025, 0.7726, 0.5737], ["O", 0.5945, 0.7692, 0.6843], ["O", 0.1073, 0.1319, 0.8886], ["Ta", 0.6109, 0.4328, 0.6073], ["O", 0.743, 0.667, 0.5155], ["O", 0.5982, 0.106, 0.8652], ["O", 0.5271, 0.3512, 0.5707], ["O", 0.6155, 0.6027, 0.9002], ["O", 0.6667, 0.0917, 0.4862], ["O", 0.6348, 0.7292, 0.7653], ["Ta", 0.4315, 0.4268, 0.7075], ["N", 0.559, 0.5232, 0.7253], ["N", 0.6587, 0.3321, 0.824], ["N", 0.5435, 0.7801, 0.5951], ["O", 0.3852, 0.2635, 0.7129], ["Ta", 0.8093, 0.2788, 0.8228], ["N", 0.8644, 0.2275, 0.8767], ["O", 0.2832, 0.3282, 0.8015], ["O", 0.7604, 0.5352, 0.7594], ["O", 0.1808, 0.6065, 0.4878], ["Ta", 0.9982, 0.0892, 0.5485], ["O", 0.5935, 0.9277, 0.9346], ["O", 0.0262, 0.9378, 0.9035], ["O", 0.3684, 0.8669, 0.983], ["O", 0.1504, 0.5609, 0.9676], ["Ta", 0.6542, 0.4633, 0.8731], ["O", 0.1268, 0.0179, 0.571], ["Ta", 0.5819, 0.7907, 0.815], ["Ta", 0.2799, 0.5576, 0.5302], ["Ta", 0.2094, 0.1786, 0.9285], ["Ta", 0.3906, 0.277, 0.5388], ["O", 0.3079, 0.6562, 0.6296], ["Ta", 0.3195, 0.4921, 0.6276], ["Ta", 0.7219, 0.2335, 0.6906], ["O", 0.9657, 0.1809, 0.5939], ["O", 0.2633, 0.8697, 0.4929], ["Ta", 0.6218, 0.0647, 0.809], ["N", 0.3225, 0.5254, 0.8952], ["N", 0.5056, 0.9339, 0.806], ["Ta", 0.9169, 0.8423, 0.612], ["O", 0.8139, 0.6919, 0.7043], ["O", 0.072, 0.49, 0.7787], ["N", 0.3511, 0.1079, 0.8228], ["O", 0.9262, 0.4893, 0.6985], ["N", 0.8393, 0.673, 0.595], ["Ta", 0.246, 0.9913, 0.5272], ["O", 0.3533, 0.6869, 0.5478], ["O", 0.1668, 0.7853, 0.9407], ["Ta", 0.5973, 0.8767, 0.6393], ["O", 0.8973, 0.3589, 0.7832], ["O", 0.6253, 0.5799, 0.5779], ["O", 0.9714, 0.7155, 0.9239], ["O", 0.8453, 0.3831, 0.4866], ["N", 0.3287, 0.9284, 0.578], ["O", 0.9725, 0.2252, 0.9406], ["N", 0.2425, 0.8186, 0.8669], ["O", 0.1595, 0.5575, 0.5726], ["O", 0.9712, 0.6641, 0.7579], ["O", 0.0078, 0.4491, 0.9009], ["O", 0.5284, 0.3775, 0.8914], ["O", 0.4232, 0.7404, 0.9175], ["O", 0.1609, 0.1679, 0.9846], ["O", 0.5334, 0.1497, 0.7737], ["O", 0.6649, 0.0974, 0.6959], ["Ta", 0.3888, 0.0417, 0.6196], ["Ta", 0.9209, 0.503, 0.7544], ["N", 0.8552, 0.9054, 0.4734], ["Ta", 0.7729, 0.4899, 0.5246], ["O", 0.8152, 0.4331, 0.8622], ["O", 0.0169, 0.0259, 0.7866], ["N", 0.3096, 0.5113, 0.725], ["Ta", 0.3759, 0.2106, 0.778], ["O", 0.162, 0.327, 0.7313], ["O", 0.656, 0.3134, 0.646], ["O", 0.2597, 0.1257, 0.7467]]}, "definitions": "The barrier for holes is the channel's valence edge less the insulator's, and that for electrons is the insulator's conduction edge less the channel's. By our own rule, the glass's valence edge passes over one filled level for every 20 anions, which in oxides usually puts it 0.2 to 0.7 eV under the highest, and with nitrogen can put it further. Its conduction edge passes over up to as many empty levels that are spread over fewer than ten atoms.", "run_times": ["r²SCAN and HSE06 on the channel's crystal in our DFT code (8 atoms): 28 s on 16 vCPUs (AMD EPYC).", "melt, quench and vibrations of the glass with PET-MAD, 6 runs (98 atoms): 875 to 1,927 s each on 4 vCPUs (AMD EPYC, Intel Xeon).", "r²SCAN relaxation of the glass in our DFT code, 6 runs (98 atoms): 231 to 606 s each on 16 vCPUs (AMD EPYC, Intel Xeon).", "levels of the glass in our DFT code, once with HSE06 and twice with dielectric-dependent PBE0, 6 runs (98 atoms): 158 to 317 s each on 16 vCPUs (AMD EPYC).", "melt and quench of the insulator on the channel with PET-MAD, 10 runs (236 atoms): 604 to 1,656 s each on 16 vCPUs (AMD EPYC, Intel Xeon).", "r²SCAN relaxation of the stack in our DFT code, 10 runs (236 atoms): 250 to 514 s each on 16 vCPUs (AMD EPYC, Intel Xeon)."]}